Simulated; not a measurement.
{"formula": "LaAgZn", "space_group": "Pnma", "property": "electric field gradients and quadrupole couplings", "method": {"name": "r²SCAN", "program": "dft", "known_error": "In our tests on 74 crystals, 83 quadrupole couplings of various elements lay typically 10% from the measured ones, and within 25% four times in five, though small ones can be far off."}, "notes": ["The gradients are for atoms at rest. Vzz is the tensor's principal value of largest size. A coupling is the size of eQVzz/h, for the isotope's tabulated quadrupole moment Q (Stone, IAEA, INDC(NDS)-0833, 2021)."], "caution": "Some of these results are doubtful; see the notes after them.", "structure": {"cell": {"a": 7.364, "b": 4.731, "c": 8.008}, "sites": [["La", "4c", 0.007, 0.25, 0.2158], ["Ag", "4c", 0.2917, 0.25, 0.9144], ["Zn", "4c", 0.1973, 0.25, 0.582]], "relaxed_in": "r²SCAN", "starting_structure": "a calculated one from the Alexandria database"}, "values": {"sites": {"La": {"Vzz_1e21_V_per_m2": 6.43, "asymmetry": 0.46, "Vzz_axis": "along a", "isotope": "139La", "quadrupole_coupling_size_MHz": 32.1, "highest_NQR_line_MHz": 6.72}, "Ag": {"Vzz_1e21_V_per_m2": 10.7, "asymmetry": 0.03}, "Zn": {"Vzz_1e21_V_per_m2": 5.16, "asymmetry": 0.01, "isotope": "67Zn", "quadrupole_coupling_size_MHz": 15.2, "highest_NQR_line_MHz": 4.57}}}, "ground_state": {"method": "r²SCAN", "program": "dft", "energy_above_hull_meV_per_atom": 6, "magnetic_order": "none"}, "notes_on_the_results": {"notes": ["At Ag and Zn, a coarser mesh of k-points may change the gradient by up to a quarter, or by 0.04 × 10²¹ V/m² where it is small.", "The remaining notes are on the crystal's structure and ground state.", "The crystal lies 6 meV per atom above another structure of this formula, one built by analogy with a form of CeAgGa, in space group Imm2."]}, "run_times": {"this_property": ["r²SCAN single point with electric field gradients, 2 runs (12 atoms): 8 s (320 k-points) and 12 s (672 k-points) on 16 vCPUs (AMD EPYC)."]}}